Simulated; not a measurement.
{"conductor": "Rh (fcc)", "space_group": "Fm-3m (225)", "shape": "a free-standing (100) film", "atoms_in_the_bare_cut's_repeat": "Rh4", "cover_on_the_upper_face": "O", "nominal_thickness_nm_at_r²SCAN's_lattice": 0.76, "series": ["The (100) films of Rh (fcc), with O on the upper face", "Covers on the 0.76 nm (100) film of Rh (fcc)"], "about": "The ballistic conductance counts the channels that are open along the current, with the atoms at rest. It's the most that this perfect periodic structure could pass, with ideal contacts, and isn't a resistivity: a real line conducts far less once it's longer than a mean free path, and roughness can scatter its surface's states most.", "method": "Plane-wave PAW DFT in VASP, in r²SCAN, PBEsol and RPBE, at 450 eV, with the datasets O and Rh_pv, about 13 Å of vacuum and no dipole correction. The structure is r²SCAN's, and in PBEsol and RPBE it's scaled evenly to that method's own bulk volume, without being relaxed again. The self-consistent run, which gives the work function, has a Gaussian smearing of 0.06 eV, and k-points that span 60 Å or more. In its fixed potential we took the bands and their slopes at 702 k-points in r²SCAN, on a mesh that is 3 times as fine near the Fermi level. Our own script then continued each level linearly across its cell of that mesh, found the chemical potential at 300 K, and averaged the number of open channels over the electrons' energies. The bulk's values are calculated likewise, along the same direction. The nominal thickness is that of a layer that holds the conductor's atoms at the bulk's mean volume for an atom. The adsorption energy is over the bare film and half of a molecule of O2, at 0 K and with no zero-point energy, so a negative one binds. 1 fΩ m² is 10⁻¹⁵ Ω m², and one quantum is 77.5 µS.", "structure_found_by": "It's a flat cut through the crystal. It keeps r²SCAN's bulk lattice along its plane, in the shortest repeat. PBEsol relaxed all its atoms, both as cut and from a shaken start with no symmetry. The shaken one ended no lower, to within 4 meV, so r²SCAN then relaxed the other. Longer repeats and other packings weren't searched, so it needn't be the lowest form, and a real film might reconstruct or break up. One O atom in each 2 of those repeats was then set on the upper face at 6 places in turn, and the whole film was shaken and relaxed in PBEsol. Those ended up to 1.06 eV apart, and r²SCAN relaxed the lowest, in any symmetry that it nearly had and that cost it no energy. It did the same for the next that was over 0.02 eV higher, and this is the lower of the two. Other coverages, other orders and starts beneath the face weren't tried. The cover has one atom in every 2 repeats of the bare film, or 6.9 per nm². It's perfectly ordered, so it changes the bands but scatters nothing. Its atoms lie 3.8 Å apart, in rows that are 3.8 Å apart and run at 45° to [011] and 0° to [001]. r²SCAN's relaxation has 0.1 eV of smearing, and k-points that span 40 Å or more. With those it also tried a start with parallel moments and one with mixed signs. No moment of 0.1 μB stayed that lowers the cell by 3 meV, so the final runs start with no spin. r²SCAN was also searched again with its final run's settings, from parallel and mixed moments, and the lowest settled state is taken if it's over 3 meV lower, in that method alone and with no further relaxation. Another magnetic order may be lower still. The bare film, with which it's compared, is magnetic.", "tests": "Our sums gave free electrons' exact conductance within 1% in one, two and three dimensions, but they can miscount at a node or a small gap, usually upwards, unless the mesh there is very fine. Several metals' bulk conductances are within about 1% of those that a second code, our DFT code, gave by another method, and CoSi's and CuAl2's within 3%. A finer mesh moved most tested bulks' by at most about 1%. In seven films, of Cu, Ru, Mo, NiAl, MoP, CoSi and NbAs, a cutoff of 600 eV, 5 Å more vacuum, denser k-points or a finer mesh for the bands moved r²SCAN's conductance by at most 1.1%, its excess energy by 0.4% and its work function by 0.03 eV (0.7%). ", "lab_check": "The conductance hasn't been checked against measurements. The work functions missed our check, on 24 clean faces of ten elements, in films of 1.5 nm or more, against Derry, Kern and Worth's recommended values (as arXiv:1902.07811 quotes them). On average r²SCAN's were 0.28 eV (5.9%) off, PBEsol's 0.20 eV (4.2%) and RPBE's 0.41 eV (8.7%), mostly too low, where our mark was 5%. Their changes between faces were 38 to 43% off, against a mark of 35%, though about 89% had the right sign.", "doubts": ["Some of these results are doubtful; see the notes after them."], "results": {"r²SCAN": {"ballistic_conductance_along": {"[011]": {"in_quanta_of_2e2_over_h_per_nm_of_width": 12.2, "per_area_of_the_cross_section_per_fOhm_m2": 1.24, "the_bulk's_per_fOhm_m2": 2.31, "over_the_bulk's": 0.536, "over_the_bare_film's": 0.707, "quanta_with_the_chemical_potential_shifted_by_eV": {"-0.2": 13.1, "-0.1": 12.2, "+0.1": 13.6, "+0.2": 12.6}, "percent_in_the_up_spin": 51, "conductivity_over_the_bulk's_if_all_states_had_one_lifetime": 0.33}, "[001]": {"in_quanta_of_2e2_over_h_per_nm_of_width": 13.2, "per_area_of_the_cross_section_per_fOhm_m2": 1.34, "the_bulk's_per_fOhm_m2": 2.38, "over_the_bulk's": 0.566, "over_the_bare_film's": 0.745, "quanta_with_the_chemical_potential_shifted_by_eV": {"-0.2": 14.2, "-0.1": 13.4, "+0.1": 14.9, "+0.2": 13.7}, "percent_in_the_up_spin": 50, "conductivity_over_the_bulk's_if_all_states_had_one_lifetime": 0.33}}, "density_of_states_at_the_chemical_potential_per_eV_and_atom_of_the_conductor": 1.44, "the_bulk's_density_of_states": 1.23, "mean_of_the_two_faces'_work_functions_eV": 5.33, "adsorption_energy_eV_per_atom": -2.04, "moments_in_the_atoms'_spheres_muB": {"least": -0.07, "most": 0.29, "sum": 0.5}, "another_state_of_the_spins": {"from": "the relaxation's own state, so the values above are from larger starting moments", "the_cell's_energy_over_the_state_above_eV": 0.004, "moments_muB": "none", "conductance_per_area_per_fOhm_m2": {"[011]": 1.28, "[001]": 1.38}}}, "PBEsol": {"lengths_scaled_by": 0.9935, "ballistic_conductance_along": {"[011]": {"in_quanta_of_2e2_over_h_per_nm_of_width": 13.3, "per_area_of_the_cross_section_per_fOhm_m2": 1.36, "the_bulk's_per_fOhm_m2": 2.33, "over_the_bulk's": 0.586, "over_the_bare_film's": 0.556, "quanta_with_the_chemical_potential_shifted_by_eV": {"-0.2": 13.8, "-0.1": 12.3, "+0.1": 14.3, "+0.2": 12.2}, "conductivity_over_the_bulk's_if_all_states_had_one_lifetime": 0.335}, "[001]": {"in_quanta_of_2e2_over_h_per_nm_of_width": 14.3, "per_area_of_the_cross_section_per_fOhm_m2": 1.46, "the_bulk's_per_fOhm_m2": 2.39, "over_the_bulk's": 0.612, "over_the_bare_film's": 0.571, "quanta_with_the_chemical_potential_shifted_by_eV": {"-0.2": 14.9, "-0.1": 13.4, "+0.1": 15.7, "+0.2": 13.2}, "conductivity_over_the_bulk's_if_all_states_had_one_lifetime": 0.335}}, "density_of_states_at_the_chemical_potential_per_eV_and_atom_of_the_conductor": 1.7, "the_bulk's_density_of_states": 1.24, "mean_of_the_two_faces'_work_functions_eV": 5.36, "adsorption_energy_eV_per_atom": -2.2}, "RPBE": {"lengths_scaled_by": 1.0128, "ballistic_conductance_along": {"[011]": {"in_quanta_of_2e2_over_h_per_nm_of_width": 12.8, "per_area_of_the_cross_section_per_fOhm_m2": 1.28, "the_bulk's_per_fOhm_m2": 2.26, "over_the_bulk's": 0.567, "over_the_bare_film's": 0.632, "quanta_with_the_chemical_potential_shifted_by_eV": {"-0.2": 13.9, "-0.1": 12.2, "+0.1": 13.9, "+0.2": 12.3}, "conductivity_over_the_bulk's_if_all_states_had_one_lifetime": 0.327}, "[001]": {"in_quanta_of_2e2_over_h_per_nm_of_width": 13.7, "per_area_of_the_cross_section_per_fOhm_m2": 1.38, "the_bulk's_per_fOhm_m2": 2.33, "over_the_bulk's": 0.591, "over_the_bare_film's": 0.647, "quanta_with_the_chemical_potential_shifted_by_eV": {"-0.2": 14.9, "-0.1": 13.3, "+0.1": 15.2, "+0.2": 13.2}, "conductivity_over_the_bulk's_if_all_states_had_one_lifetime": 0.327}}, "density_of_states_at_the_chemical_potential_per_eV_and_atom_of_the_conductor": 1.84, "the_bulk's_density_of_states": 1.38, "mean_of_the_two_faces'_work_functions_eV": 5.13, "adsorption_energy_eV_per_atom": -1.6}}, "agreement_on_the_conductance_per_area": {"[011]": {"range_across_methods_as_percent_of_their_mean": 10, "it_is": "below the bulk's in every method"}, "[001]": {"range_across_methods_as_percent_of_their_mean": 9, "it_is": "below the bulk's in every method"}}, "inside_the_film": {"about": "In r²SCAN. The shares of the conductance along [011] weigh each state by its projections on the atoms' spheres, which favour d orbitals.", "layers": 4, "spacings_of_the_top_layers_in_the_bulk_and_here_A": [[1.902, 1.942], [1.902, 1.888], [1.902, 1.821]], "the_cover": {"atoms_per_nm2": 6.9, "height_over_the_conductor's_highest_atom_A": 0.98, "bonds_within_1.25_times_its_shortest_A": {"Rh": [2.14, 2.14, 2.14, 2.14]}, "percent_of_the_conductance": 2.4}, "percent_of_the_conductance_by_layer_from_the_top": [["Rh2", 20.5], ["Rh2", 24.2], ["Rh2", 27.4], ["Rh2", 25.5]]}, "structure_in_r²SCAN": {"repeat_A": [[2.6902, 2.6902, 0.0], [-2.6902, 2.6902, 0.0]], "currents'_directions": {"[011]": [1.0, 0.0, 0.0], "[001]": [0.707, 0.707, 0.0]}, "atoms_A": [["Rh", 1.36, 1.352, 7.501], ["Rh", 0.015, 0.007, 9.321], ["Rh", 1.36, 1.352, 11.228], ["Rh", 0.015, 0.007, 13.15], ["Rh", 1.36, 4.043, 7.499], ["Rh", 0.015, 2.698, 9.321], ["Rh", 1.36, 4.043, 11.188], ["Rh", 0.015, 2.698, 13.15], ["O", 1.36, 1.352, 14.126]]}, "notes_on_the_results": {"doubts": ["It has moments in r²SCAN, unlike the bulk in these runs. r²SCAN tends to overestimate a metal's moments, so they may be too large or spurious.", "Only r²SCAN's values are of a state with spin, as the other methods' final runs have none, which is part of their spread.", "In r²SCAN its moments gain under 5 meV, and weren't checked on denser k-points, so the state with no spin may be as low.", "In r²SCAN two starts ended in different states of the spins. ", "Of the bare film. The methods differ by over half on the largest moment, which is part of their spread."]}, "run_times": ["r²SCAN relaxation of a bulk crystal, in VASP, 2 runs (1 atoms): 15 to 30 s each on 16 vCPUs (AMD EPYC).", "r²SCAN bands of a bulk crystal, in VASP (1 atoms): 231 s on 16 vCPUs (Intel Xeon).", "PBEsol relaxation of a bulk crystal, in VASP, 2 runs (1 atoms): 5 to 12 s each on 16 vCPUs (AMD EPYC).", "PBEsol bands of a bulk crystal, in VASP (1 atoms): 99 s on 16 vCPUs (AMD EPYC).", "RPBE relaxation of a bulk crystal, in VASP, 2 runs (1 atoms): 14 to 16 s each on 16 vCPUs (AMD EPYC).", "RPBE bands of a bulk crystal, in VASP (1 atoms): 103 s on 16 vCPUs (AMD EPYC).", "PBEsol relaxation of a film, in VASP, 10 runs (4 to 9 atoms): 48 to 1,072 s each on 16 vCPUs (AMD EPYC).", "r²SCAN relaxation of a film, in VASP, 4 runs (4 to 9 atoms): 136 to 555 s each on 16 vCPUs (AMD EPYC, Intel Xeon).", "r²SCAN single point of a film, in VASP, 15 runs (4 to 9 atoms): 128 to 1,725 s each on 16 vCPUs (AMD EPYC, Intel Xeon).", "r²SCAN bands of a film, in VASP, 3 runs (4 to 9 atoms): 3,297 to 8,084 s each on 16 vCPUs (AMD EPYC, Intel Xeon).", "r²SCAN single point of a bulk crystal, in VASP (1 atoms): 55 s on 16 vCPUs (AMD EPYC).", "PBEsol bands of a film, in VASP, 2 runs (4 to 9 atoms): 662 to 1,351 s each on 16 vCPUs (AMD EPYC).", "PBEsol single point of a film, in VASP, 3 runs (4 atoms): 67 to 92 s each on 16 vCPUs (AMD EPYC, Intel Xeon).", "PBEsol single point of a bulk crystal, in VASP (1 atoms): 31 s on 16 vCPUs (AMD EPYC).", "RPBE bands of a film, in VASP, 2 runs (4 to 9 atoms): 1,033 to 1,865 s each on 16 vCPUs (AMD EPYC).", "RPBE single point of a film, in VASP, 3 runs (4 atoms): 91 to 106 s each on 16 vCPUs (AMD EPYC, Intel Xeon).", "RPBE single point of a bulk crystal, in VASP (1 atoms): 21 s on 16 vCPUs (AMD EPYC).", "r²SCAN relaxation of a molecule, in VASP, 2 runs (2 atoms): 24 to 63 s each on 16 vCPUs (AMD EPYC).", "r²SCAN single point of a molecule, in VASP (2 atoms): 34 s on 16 vCPUs (AMD EPYC).", "PBEsol relaxation of a molecule, in VASP, 2 runs (2 atoms): 14 to 30 s each on 16 vCPUs (AMD EPYC).", "PBEsol single point of a molecule, in VASP (2 atoms): 14 s on 16 vCPUs (AMD EPYC).", "RPBE relaxation of a molecule, in VASP, 2 runs (2 atoms): 17 to 28 s each on 16 vCPUs (AMD EPYC).", "RPBE single point of a molecule, in VASP (2 atoms): 13 s on 16 vCPUs (AMD EPYC)."]}